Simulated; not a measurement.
{"formula": "CaLaNi2Pt6B2", "space_group": "Cmmm", "property": "magnetic ground state among collinear orders", "method": {"name": "r²SCAN", "program": "dft", "known_error": "On metals of V to Ni other than oxides and halides in our tests, it told rightly whether a magnet has a net moment or is an antiferromagnet in 82 of 96, made strong magnets' net moments 14% too large on average, and gave moments to 13 of 22 that have no magnetic order. Its competing phases and elements may have used any of our builds. Put on one zero, their energies agreed within 0.13 meV per atom in nine of ten, but about one magnetic run in fifty ended in another state."}, "notes": ["The moments are spins alone, and a site's is that within a sphere whose radius is about 0.4 of its atom's shortest bond.", "The values with spin–orbit coupling rest on a further run, with no atom moved and the spins started along c. All the others leave it out.", "Plain r²SCAN's moments in the antiferromagnetic metals that we tested were about right where the measured ones are large, but 1 to 2 μB too high where those are about 2 μB or less. Plain r²SCAN also gives moments, small or large, to many metals that have no magnetic order."], "caution": "Some of these results are doubtful; see the notes after them.", "values": {"magnetic_order": "antiferromagnetic", "kind_of_order_is_decided_in_this_method": false, "net_moment_μB_per_formula_unit": 0.0, "site_moments_μB": {"Ni": [0.48, -0.48]}, "with_spin_orbit": {"sizes_of_spin_moments_μB": {"Ni": 0.4}}, "without_it_on_the_same_k_points": {"sizes_of_spin_moments_μB": {"Ni": 0.44}}, "list_of_orders": [{"order": "the ground state's order (spins opposed in 1/3 of the Ni–Ni pairs at 3.14 Å)", "energy_meV_per_magnetic_atom": -0.1}, {"order": "no moments", "energy_meV_per_magnetic_atom": 0}]}, "structure": {"cell": {"a": 5.452, "b": 9.43, "c": 7.238}, "sites": [["Ca", "2a", 0, 0, 0], ["La", "2d", 0, 0, 0.5], ["Ni", "4j", 0, 0.3442, 0.5], ["Pt", "4l", 0, 0.5, 0.2036], ["Pt", "8m", 0.25, 0.25, 0.2127], ["B", "4i", 0, 0.3296, 0]], "relaxed_in": "r²SCAN", "starting_structure": "a calculated one from the Open Quantum Materials Database"}, "ground_state": {"method": "r²SCAN", "program": "dft", "energy_above_hull_meV_per_atom": 40}, "notes_on_the_results": {"notes": ["By their coarse meshes of k-points, the list's energies can be several meV off.", "The crystal's relaxation began in space group P6/mmm with 12 atoms in the primitive cell, and didn't keep that symmetry.", "The magnetic order is undecided, since the lowest states are too close to rank with confidence. The values are for one of them. Spins are opposed in all of the Ni–Ni pairs at 2.94 Å and in none at 3.25 Å. The spins form alternating (120) layers, 1.8 Å apart. In the usual hexagonal axes of the undistorted crystal, they are (210) layers. Only some starts reach its moments, and DFT often gives such a metal moments that the real one lacks, so this one's may not be real.", "This is the lowest state found from 11 collinear starts. The list's distances and energies, per Ni, are from rougher runs with fewer k-points, on the structure relaxed from parallel spins. With the two compared states relaxed and with the full k-points, this state lies 3.4 meV per Ni below the state without moments. The order that is lowest in the list ends 0.3 meV per Ni above this one."]}}